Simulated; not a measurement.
{"formula": "FeAl6", "space_group": "Cmcm", "property": "dilute substitutional solute", "of": {"solute": "Zr"}, "method": {"name": "r²SCAN supercell, relaxed in a fixed cell and corrected for its strain", "program": "dft", "known_error": "In pure non-magnetic metals, plain r²SCAN missed 22 measured heats of solution by 0.13 eV on average and up to 0.5, 32 changes of volume by 0.6 Å³ and up to 3.8, with transition metals' the worst, and 18 bindings with a vacancy by 0.07 eV and up to 0.2, and all three heats at saturation were 0.3 to 0.7 eV too high; no compound was checked."}, "notes": ["One atom of Zr took the place of one of Al or Fe in a supercell of 56 atoms that repeats every 9.8 Å, and the atoms were relaxed in the fixed cell. Each of four unlike sites was calculated.", "An element's sites are numbered in the order in which the structure lists them.", "The remaining notes are on the crystal's structure and ground state.", "r²SCAN puts the magnetic metals Cr, Fe and Co too low in energy beside many of their compounds, so one that has been made can seem unstable, most of all where that element is among its competing phases."], "structure": {"cell": {"a": 7.38, "b": 6.408, "c": 8.682}, "sites": [["Fe", "4c", 0, 0.0386, 0.25], ["Al", "8e", 0.1767, 0, 0], ["Al", "8f", 0, 0.3524, 0.0984], ["Al", "8g", 0.1819, 0.7088, 0.25]], "relaxed_in": "r²SCAN", "starting_structure": "a calculated one from the Materials Project"}, "values": {"replaces": "Al", "site": ["Al", "8g", 0.1819, 0.7088, 0.25], "heat_of_solution_from_its_element_eV": -0.77, "chemical_potential_of_the_replaced_atom_for_that_heat_from_its_element_eV": 0.0, "heat_of_solution_at_saturation_eV": 1.33, "change_of_volume_Å3_per_solute_atom": 8.3}, "ground_state": {"method": "r²SCAN", "program": "dft", "energy_above_hull_meV_per_atom": 6, "magnetic_order": "none"}, "notes_on_the_results": {"notes": ["Its heat of solution on Al3 is −0.77 eV, counted from ω-Zr (space group P6/mmm, lower in r²SCAN than its usual form), so dissolving it gives off heat. That is for the growth of the host that favours the solute most, with a chemical potential, counted from the element at 0 K, of 0.00 eV for Al, in equilibrium with elemental Al. The heat would be −0.28 eV on Al2, 0.32 eV on Al1 and 0.45 eV on Fe, in the growth that favours each. At saturation the heat on Al3 is 1.33 eV, with chemical potentials, counted from the elements at 0 K, of −2.10 eV for Zr and 0.00 eV for Al, in equilibrium with elemental Al and solid ZrAl₃ from the Materials Project. The higher the heat at saturation, the less dissolves.", "With the Zr on Al3, relaxing moves the nearest atoms: 2 Fe by 0.11 Å outwards on average; 9 Al by 0.04 Å outwards on average. The Zr ends 0.05 Å off the site, and as nearest neighbours has 2 Fe at 2.60 to 2.69 Å and 9 Al at 2.80 to 3.01 Å. By the cell's stress and the host's bulk modulus, each atom of Zr would swell the crystal by 8.3 Å³, or 56% of a mean atom's volume. For the fixed cell's strain, 0.02 eV has been taken off its energy there. The Zr has next to no moment.", "On Al2 the Zr would change the volume by +8.7 Å³, and has 1 Fe at 2.58 Å and 10 Al at 2.60 to 3.01 Å. On Al1 it would change the volume by +11.5 Å³, and has 2 Fe at 2.62 Å and 9 Al at 2.69 to 2.94 Å. On Fe it would change the volume by +23.4 Å³, and has 12 Al at 2.69 to 3.22 Å.", "No site between the atoms was calculated. Each cell was relaxed again after the Zr had been pushed 0.3 Å off its place, so that no symmetry could hold it. That gained no more than 0.02 eV. A lower form may still have been missed. Zero-point motion and the entropy of vibrations are left out."]}, "run_times": {"this_property": ["Choice of a supercell: 4 s on 16 vCPUs (AMD EPYC).", "r²SCAN single point (14 atoms, 768 k-points): 10 s on 16 vCPUs (AMD EPYC).", "r²SCAN single point, 10 runs: from 8 s (14 atoms, 768 k-points) to 1.8 min (56 atoms, 3×3×3 k-mesh, spin-polarised) on 16 vCPUs (AMD EPYC), summing to 9.6 min.", "r²SCAN relaxation in a fixed cell, 12 runs (56 atoms, 3×3×3 k-mesh): from 23 s (7 steps) to 46 s (6 steps) on 16 vCPUs (AMD EPYC), summing to 6.8 min.", "Together these used 4.4 vCPU-hours.", "Its runs, timed or not, include those on the perfect crystal, but not any shared ones behind its elements' energies and its competing phases."]}}